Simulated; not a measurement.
{"formula": "AgNiSbS3", "space_group": "P2_12_12_1", "property": "spin–orbit splittings at the band edges", "method": {"name": "r²SCAN with spin–orbit coupling", "program": "dft", "known_error": "In our tests on 11 semiconductors with no atom heavier than tellurium, r²SCAN's split-off energies were typically 5% under the measured ones (in Carrier and Wei, arXiv:cond-mat/0403409), while its gaps are usually too narrow, and its spin splittings have had only one test against measurement (Sakano et al., arXiv:1205.3005)."}, "notes": ["The bands, and so the gap, were made self-consistent with spin–orbit coupling, with no atom moved.", "Coordinates of k are in the reciprocal axes of the conventional cell.", "The remaining notes are on the crystal's structure and ground state.", "r²SCAN puts Cu's and Ag's filled d levels too high, so such a compound's gap is typically 0.6 to 1.1 eV too narrow, and can close."], "values": {"r²SCAN_gap_without_the_coupling_eV": 0.69, "r²SCAN_gap_with_the_coupling_eV": 0.67, "valence_top_at": "near k = (0.44, 0.25, 0)", "conduction_bottom_at": "near k = (0.38, 0, 0)", "valence_spin_splitting_meV": 15, "conduction_spin_splitting_meV": 4}, "structure": {"cell": {"a": 5.075, "b": 7.727, "c": 13.024}, "sites": [["Ag", "4a", 0.0277, 0.1283, 0.4399], ["Ni", "4a", 0.018, 0.6125, 0.7445], ["Sb", "4a", -0.0054, 0.1524, 0.1333], ["S", "4a", 0.1638, 0.1246, 0.911], ["S", "4a", 0.1952, 0.3563, 0.7097], ["S", "4a", 0.2126, 0.6047, 0.8942]], "relaxed_in": "r²SCAN", "starting_structure": "a calculated one from the Open Quantum Materials Database"}, "ground_state": {"method": "r²SCAN", "program": "dft", "energy_above_hull_meV_per_atom": 33, "magnetic_order": "none"}, "notes_on_the_results": {"notes": ["Without the coupling, neither edge is a threefold level that lies clear of the other bands, so no split-off energy is given.", "Spins at the valence edge: the band's two branches lie 15 meV apart. The edge is a valley away from the k-points at which time reversal makes them meet, so it has no linear coefficient.", "Spins at the conduction edge: the band's two branches lie 3.6 meV apart. The edge lies 0.155 Å⁻¹ from the zone-boundary point k = (0.5, 0, 0), where time reversal makes them meet, and 96 meV lower than the band there. That is more than the splitting, so the edge has been moved by something else, and no linear coefficient describes it."]}, "run_times": {"this_property": ["r²SCAN+SOC single point with band energies (24 atoms, 30 k-points, with a search for the band edges over many further k-points): 3.1 min on 16 vCPUs (AMD EPYC)."]}}